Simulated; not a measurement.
{"subject": "Segregation of Ru in place of Co to the coincidence interface of Si-terminated CoSi2(111) with N-terminated WC-type TaN(0001)", "series": ["Guests in place of Co at the coincidence interface of Si-terminated CoSi2(111) with N-terminated WC-type TaN(0001), in which the guest changes", "Ru in place of Co at the interfaces of CoSi2 (fluorite), in which the other material or the faces that meet changes"], "method": "Plane-wave PAW r²SCAN, at a cutoff of 510 eV, with no spin–orbit coupling, zero-point energy or entropy. The periodic cell has 189 sites and one guest for every 0.86 nm² of the interface, 9.9 Å from its images. Its size is fixed, and its second interface, whose atoms are held, is 15.2 Å away across the CoSi2. The learned potential PET-MAD proposed forms at the interface from 75 starts. r²SCAN relaxed 9 of those forms, mostly the likeliest to be lowest. The perfect crystal, in a cell of 96 sites, was searched likewise. Throughout, the perfect crystal included, the guest replaces one Co atom. It may prefer another sort of site, which isn't compared here. A guest beside a vacancy wasn't tried, and a large one may lie lower there. Nor was it tried on the sites of the TaN or inside that, where it may lie lower. Relaxations ran to 0.015 eV/Å, looser than the program's default, on 4 k-points with a Gaussian smearing of 0.25 eV. Each energy is a single point on 28 k-points, at a smearing of 0.15 eV, with a search for lower electronic states, extrapolated to no smearing. In those the program solves a few k-points and interpolates to the rest, which isn't its default, and the search's trials take a coarser mesh. The other cells' meshes are about as dense. The other methods are such single points on r²SCAN's lowest structures, scaled to their own volume of CoSi2: PBEsol (480 eV, lengths × 0.9993) and RPBE (480 eV, lengths × 1.0144). Neighbours are an element's atoms up to 1.25 times as far as its nearest. A segregation energy is a form's energy less that of the guest's lowest form in the perfect crystal, so a negative one means that the interface binds it. Whether the guest would dissolve or precipitate isn't tested.", "known_errors": "In our tests on 6 cases at interfaces, twice the area moved the lowest segregation energy by 0.04 eV on average (8% of the mean size, and at most 0.11 eV), and the change in the work of separation by 0.07 eV on average (8% of the mean size, and at most 0.18 eV). Harder searches on other potentials found a form over 0.05 eV lower, in the bulk or at the interface, in none of 20 random cases, and on the faces in 4 of 20. None of those tests had a compound wire or SiO2. ", "lab_check": "Too few measurements could be compared to pass or fail our segregation energies at interfaces. Against the only one, a loosely measured enthalpy at Al's interface with Al₂O₃, r²SCAN bound the guest too weakly, by 57% of the measured size.", "clean_interface": {"method": "r²SCAN", "surface_cells_of_wire_and_partner": [7, 12], "angle_between_their_shortest_lattice_vectors_deg": 10.9, "wire_strain_percent": 0, "partner_principal_strains_percent": [-2.2, -2.2], "wire_thickness_A": 15.2, "partner_thickness_A": 9.9, "wire_atoms_in_a_full_layer": 21, "wire_atoms_added_at_the_interface": 0, "wires_outer_layers": [{"atoms": 21, "spacing_from_the_partners_first_layer_A": 2.14}], "pairs_across_the_interface": {"Co-N": {"shortest_A": 2.03, "within_2.36_A": {"pairs_per_nm2": 7.0, "mean_A": 2.12}}, "Co-Ta": {"shortest_A": 3.08, "within_3.55_A": {"pairs_per_nm2": 3.5, "mean_A": 3.29}}, "Si-N": {"shortest_A": 1.7, "within_2.18_A": {"pairs_per_nm2": 14.0, "mean_A": 1.8}}, "Si-Ta": {"shortest_A": 2.53, "within_3.37_A": {"pairs_per_nm2": 12.8, "mean_A": 3.0}}}, "a_layer_of_the_wire": "It has 3 planes, over which its values are means. The outermost plane is 1.38 Å from the partner's first layer.", "work_of_parting_one_layer_within_the_wire_J_m2": 3.07, "found_by": "learned potentials' searches over translations and the number of the wire's formula units, with the lowest forms relaxed in r²SCAN. The orientation and termination were chosen, and the interface was kept sharp."}, "in_the_perfect_crystal": [{"form": "in place of Co", "r²SCAN": {"site_without_the_guest": {"neighbours": "8 Si at a mean 2.30 Å", "Voronoi_volume_A3": 10.6}, "guest_to_neighbours_A": {"Si": [2.4, 2.4, 2.4, 2.4, 2.41, 2.41, 2.41, 2.41]}, "guest_Voronoi_volume_A3": 12.1, "largest_move_of_the_host_A": 0.11, "guest_Bader_charge_e": -1.62}}], "at_the_interface": [{"form": "in place of Co, 1.0 Å from the plane", "such_places_per_nm2": 1.17, "r²SCAN": {"site_without_the_guest": {"neighbours": "2 N at a mean 2.17 Å and 6 Si at a mean 2.40 Å", "Voronoi_volume_A3": 10.7}, "guest_to_neighbours_A": {"N": [2.21, 2.33], "Si": [2.34, 2.38, 2.45, 2.47, 2.54, 2.55]}, "guest_Voronoi_volume_A3": 11.7, "largest_move_of_the_host_A": 0.27, "guest_Bader_charge_e": -0.7, "segregation_energy_eV": -1.15}}, {"form": "off its site, 2.6 Å from the plane, with one Co site left empty 2.6 Å away", "such_places_per_nm2": 1.17, "r²SCAN": {"site_without_the_guest": {"neighbours": "2 N at a mean 2.29 Å and 7 Si at a mean 2.40 Å", "Voronoi_volume_A3": 10.8}, "guest_off_that_site_A": 2.63, "guest_to_neighbours_A": {"Si": [2.29, 2.31, 2.4, 2.45, 2.53, 2.55, 2.72, 2.74], "Co": [2.55, 2.7, 2.73, 2.78, 2.82]}, "guest_Voronoi_volume_A3": 11.8, "largest_move_of_the_host_A": 0.41, "guest_Bader_charge_e": -1.01, "segregation_energy_eV": -1.05}}, {"form": "off its site, 2.6 Å from the plane, with one Co site left empty 2.1 Å away", "such_places_per_nm2": 1.17, "r²SCAN": {"site_without_the_guest": {"neighbours": "7 Si at a mean 2.28 Å and 4 Co at a mean 3.48 Å", "Voronoi_volume_A3": 11.5}, "guest_off_that_site_A": 2.08, "guest_to_neighbours_A": {"Si": [2.32, 2.33, 2.38, 2.43, 2.49, 2.53, 2.65, 2.78], "Co": [2.66, 2.69, 2.7, 2.79, 2.81]}, "guest_Voronoi_volume_A3": 11.7, "largest_move_of_the_host_A": 0.32, "guest_Bader_charge_e": -1.02, "segregation_energy_eV": -0.97}}, {"form": "off its site, 2.7 Å from the plane, with one Co site (the tightest) left empty 2.2 Å away", "such_places_per_nm2": 1.17, "r²SCAN": {"site_without_the_guest": {"neighbours": "1 N at a mean 2.03 Å and 7 Si at a mean 2.30 Å", "Voronoi_volume_A3": 10.2}, "guest_off_that_site_A": 2.25, "guest_to_neighbours_A": {"Si": [2.3, 2.32, 2.36, 2.43, 2.53, 2.61, 2.62, 2.72], "Co": [2.59, 2.62, 2.69, 2.75, 2.85]}, "guest_Voronoi_volume_A3": 11.6, "largest_move_of_the_host_A": 0.9, "guest_Bader_charge_e": -1.02, "segregation_energy_eV": -0.74}}, {"form": "in place of Co, 1.4 Å from the plane", "such_places_per_nm2": 1.17, "r²SCAN": {"site_without_the_guest": {"neighbours": "1 N at a mean 2.04 Å and 7 Si at a mean 2.34 Å", "Voronoi_volume_A3": 10.6}, "guest_to_neighbours_A": {"N": [2.14], "Si": [2.32, 2.34, 2.38, 2.4, 2.46, 2.46, 2.62]}, "guest_Voronoi_volume_A3": 11.9, "largest_move_of_the_host_A": 0.19, "guest_Bader_charge_e": -1.1, "segregation_energy_eV": -0.57}}, {"form": "off its site, 2.8 Å from the plane, with one Co site (the roomiest) left empty 2.2 Å away", "such_places_per_nm2": 1.17, "r²SCAN": {"site_without_the_guest": {"neighbours": "7 Si at a mean 2.28 Å", "Voronoi_volume_A3": 11.6}, "guest_off_that_site_A": 2.25, "guest_to_neighbours_A": {"Si": [2.29, 2.36, 2.43, 2.45, 2.55, 2.56, 2.59, 2.64], "Co": [2.57, 2.68, 2.7, 2.71, 2.74]}, "guest_Voronoi_volume_A3": 11.9, "largest_move_of_the_host_A": 0.97, "guest_Bader_charge_e": -0.83, "segregation_energy_eV": -0.45}}], "lowest_form": {"segregation_energy_eV": {"r²SCAN": -1.15, "PBEsol": -1.08, "RPBE": -1.02}, "agreement": "The methods agree on the sign. In r²SCAN, PBEsol and RPBE the interface binds the guest. They span 0.13 eV, or 11% of the largest."}, "cohesion": {"method": "The cell is parted between its two materials by 13 Å of vacuum, with a dipole correction, and relaxed. The change in the work of separation is the guest's energy on the faces less that in its lowest form at the interface (Rice and Wang's measure), so a positive one strengthens it and a negative one embrittles it. This is ideal brittle parting, with no plasticity, and it matters only as far as the guest gathers there. r²SCAN relaxed 3 of the potential's forms on the faces. The two materials stay joined at the cell's second interface.", "lab_check": "This sort missed its lab check, of the sign of a guest's effect on adhesion. With the guest in the lowest form that counted on either face, r²SCAN (in some cases r²SCAN+rVV10) had the right sign in 12 of 13 cases where it lowers a measured adhesion, and in 6 of 11 where it raises one (3 of 11 before we found values on oxides' faces unsound, and stopped counting them). With the guest kept on the wire's face those were 9 of 13 and 9 of 11. Most of the measurements are loose, and a bare face can be far more reactive than a real one.", "doubts": ["Some of these results are doubtful; see the notes after them."], "with_the_guest_on_the_face_of_the_wire": {"form": "in place of Co, 0.4 Å beneath the outermost plane of the face of CoSi2, though open to the vacuum", "r²SCAN": {"site_without_the_guest": {"neighbours": "7 Si at a mean 2.29 Å"}, "guest_to_neighbours_A": {"Si": [2.36, 2.37, 2.37, 2.45, 2.45, 2.45, 2.47]}, "largest_move_of_the_host_A": 0.19, "guest_Bader_charge_e": -1.3, "change_in_work_function_eV": -0.07, "segregation_energy_eV": -0.54}, "change_in_work_of_separation_eV_per_guest": {"r²SCAN": 0.61, "PBEsol": 0.61, "RPBE": 0.6}, "at_this_coverage": {"r²SCAN": {"J_m2": 0.11, "percent_of_the_clean_work": 3.6}}, "agreement": "The methods agree on the sign. In r²SCAN, PBEsol and RPBE it raises the work of separation of the interface. They span 0.01 eV, or 2% of the largest."}, "with_the_guest_on_the_face_of_the_other_material": {"form": "1.3 Å beyond the outermost plane of the face of TaN, with one Co site left empty on the other face", "r²SCAN": {"site_without_the_guest": {"neighbours": "7 Si at a mean 2.29 Å"}, "guest_to_neighbours_A": {"N": [1.95, 1.95, 1.95], "Ta": [2.56]}, "largest_move_of_the_host_A": 0.21, "guest_Bader_charge_e": 1.06, "change_in_work_function_eV": -1.67, "segregation_energy_eV": 1.63}, "change_in_work_of_separation_eV_per_guest": {"r²SCAN": 2.77, "PBEsol": 2.96, "RPBE": 2.9}, "at_this_coverage": {"r²SCAN": {"J_m2": 0.52, "percent_of_the_clean_work": 16.5}}, "agreement": "The methods agree on the sign. In r²SCAN, PBEsol and RPBE it raises the work of this parting, which isn't the easiest. They span 0.19 eV, or 6% of the largest."}, "notes_on_the_results": {"doubts": ["The clean CoSi2 parts more easily within itself, so this isn't where the joint would break, and its own atoms may also gain by staying on the other face.", "So its faces are metastable, and the value of a guest that disturbs them is unsure by up to about 1.6 eV."]}}, "structure": {"about": "The lowest form at the interface, relaxed in r²SCAN, in Å, from the guest outwards. The interface is normal to z.", "cell": [[9.396, 3.255, 0.0], [-7.517, 6.51, 0.0], [-0.775, 0.227, 25.058]], "atoms": "Ru 0.00 0.00 0.00; N 0.82 0.97 1.81; N -1.06 -1.12 1.74; Si 1.74 1.07 -1.15; Si 1.77 -1.58 0.11; Si -2.12 0.67 -1.02; Si -0.46 -2.16 -1.11; Si -0.83 2.31 0.66; Si -0.17 0.00 -2.55; Si -2.45 -1.58 0.80; N -1.85 1.60 1.89; N 1.88 -1.75 1.80; Ta 0.59 -0.63 3.05; Co 3.57 -0.18 -0.42; Co 1.53 3.27 -0.05; Co -2.24 2.88 -0.96; Ta -2.21 -0.02 3.12; Ta -0.30 2.08 3.20; Co 1.50 -3.46 -1.08; N -0.04 3.56 1.70; Co 1.67 1.11 -3.41; Co -0.22 -2.18 -3.36; Si 3.50 1.95 0.50; Co -2.08 1.10 -3.29; Co -4.04 -0.28 -0.29; N 3.74 0.54 1.61; N -3.71 -0.64 1.69; Ta 2.45 1.51 3.06; Si -0.23 -4.25 0.14; Co -2.41 -3.51 -0.32; N -0.01 -3.89 1.80; Ta -1.23 -2.80 3.08; Si -0.29 4.18 -1.26; Si 3.49 -2.30 -1.47; Si 1.63 3.23 -2.61; N 2.78 3.07 1.67; Si 3.55 -0.03 -2.76; N -2.77 -3.21 1.67; Si -4.22 2.08 0.07; Si 1.63 -1.00 -4.31; Ta 3.44 -1.13 3.03; Si -2.14 -3.31 -2.67; Si -0.18 2.14 -4.25; N 0.94 0.99 4.58; Si -3.99 -0.05 -2.63; N -0.96 -1.15 4.55; Ta 1.57 -3.36 3.05; Si -2.07 -1.06 -4.21; Si 1.78 -3.17 -3.18; Si -2.07 3.35 -3.06; Ta -3.12 2.68 3.08; N 1.88 -1.71 4.52; N -1.89 1.57 4.60; N -4.63 2.12 1.75; Ta 1.57 4.21 3.03; Si 5.18 -1.71 0.18; N 4.74 -2.18 1.78; Si 5.35 0.96 -1.29; Co 3.59 -2.10 -3.74; Co -0.14 4.35 -3.53; Co -3.96 -2.16 -3.51; Ta -5.01 0.46 3.01; N 0.01 3.74 4.55; N 3.75 0.47 4.52; N -3.78 -0.60 4.53; Si 3.55 2.20 -4.23; N 0.00 -3.89 4.53; Ta 0.62 -0.62 5.97; Si -5.93 0.78 -1.08; Si 1.68 1.09 -5.77; Si -0.20 -4.33 -4.31; Si -0.20 -2.16 -5.75; Si -2.06 1.07 -5.72; Ta 5.30 1.01 3.04; N 2.81 3.17 4.52; Si -3.93 2.11 -4.31; N -2.82 -3.32 4.52; Ta -0.32 2.10 6.02; Ta -2.20 -0.06 6.00; Ta 2.51 1.56 5.98; Ta -1.26 -2.79 5.97; Co -5.87 1.11 -3.33; N -4.70 2.09 4.53; Co -0.21 2.16 -6.53; Co 1.68 -1.10 -6.58; N 4.71 -2.22 4.52; Co -2.05 -1.07 -6.51; Ta 3.44 -1.16 5.95; Ta 1.56 -3.33 5.97; Si 5.51 -1.02 -4.36; Ta 6.30 -1.66 3.03; Ta -3.15 2.65 5.99; Si -0.17 4.36 -5.84; Si 3.60 -2.16 -5.97; Si -0.19 0.00 -7.32; Si -3.94 -2.16 -5.81; Ta -4.08 -2.23 5.94; N 0.95 1.01 7.42; N -0.95 -1.16 7.41; Co 3.55 2.18 -6.51; Ta -5.02 0.48 5.97; N 1.87 -1.71 7.40; N -1.89 1.58 7.44; Co -0.16 -4.31 -6.58; Co -3.94 2.14 -6.58; Si 1.68 3.25 -7.27; Si 3.57 0.01 -7.32; Si -5.83 1.09 -5.74; Si 1.71 -3.26 -7.41; N 0.00 3.72 7.41; Si -3.94 -0.03 -7.29; N 3.76 0.47 7.38; Si -2.04 -3.23 -7.38; N -3.75 -0.59 7.40; Si -2.05 3.25 -7.38; N -0.02 -3.88 7.42; N -2.82 -3.32 7.36; Co 5.49 -1.07 -6.64; Ta 6.26 -1.69 5.95; Ta 0.62 -0.62 8.83; N 4.68 -2.23 7.38; N -4.71 2.12 7.43; Si -0.21 2.16 -8.83; Si 1.70 -1.13 -8.87; Si -2.02 -1.09 -8.83; Ta -0.30 2.08 8.91; Ta -2.15 -0.04 8.91; Ta 2.53 1.52 8.92; Ta -1.29 -2.78 8.90; Ta 3.40 -1.14 8.86; Co -0.15 -0.01 -9.62; Ta 1.52 -3.32 8.92; Si 3.58 2.11 -8.79; Ta -3.13 2.70 8.92; Si -0.20 -4.30 -8.86; Ta -7.83 1.01 5.98; N -6.58 -0.08 7.43; Si -3.89 2.18 -8.86; Ta -4.05 -2.20 8.80; Co 1.66 3.23 -9.55; Ta -5.01 0.49 8.90; Co 3.56 -0.03 -9.62; N -0.88 -1.16 10.24; Co -3.90 -0.05 -9.59; N 0.96 0.94 10.28; Co -2.04 3.28 -9.71; Co -2.05 -3.23 -9.72; Co 1.73 -3.28 -9.79; Si 5.48 -1.08 -8.91; N 1.87 -1.66 10.26; Si 1.71 1.10 -10.39; N -1.89 1.62 10.31; Si -2.03 1.09 -10.38; Si -0.19 -2.13 -10.50; N -3.71 -0.62 10.13; N -0.08 -3.93 10.17; N -0.12 3.71 10.27; Ta 6.27 -1.72 8.81; N 3.90 0.48 10.23; N -2.91 -3.36 10.08; Si 3.64 -2.17 -10.50; Si 0.78 -0.69 11.34; N 4.68 -2.11 10.18; N -4.72 2.13 10.17; Si -5.83 0.99 -10.03; Si -0.85 2.50 11.49; Si 5.43 1.06 -10.44; Si -0.09 0.11 -11.86; Ta -7.85 0.97 8.91; N -6.56 -0.10 10.16; Si -3.08 -0.79 11.71; Si 5.11 -0.63 11.06; Si 3.49 -0.04 -11.83; Co -1.04 -1.70 12.18; Co 1.00 1.36 12.27; Si 1.76 3.27 -11.82; Si -3.88 0.01 -11.84; Si -0.69 -4.02 11.78; Si 2.82 2.79 11.83; Si 1.71 -2.94 -12.03; Co 2.81 -1.82 12.13; Si -2.07 -3.20 -12.01; Si -1.99 3.35 -12.01; Co -2.72 1.33 12.41; Si 7.36 -2.15 -10.46; Si -4.70 2.38 11.86; Co 4.43 1.21 12.31; Co -5.73 1.32 -12.13; Co 6.77 -1.89 12.31"}, "run_times": ["relaxations with the learned potential PET-MAD, which propose the guest's sites, 3 runs (96 to 189 atoms): 43 to 661 s each on 16 vCPUs (AMD EPYC, Intel Xeon).", "r²SCAN relaxation, 17 runs (96 to 189 atoms): 67 to 1,314 s each on 8 vCPUs (AMD EPYC, Intel Xeon).", "r²SCAN single point, with a search for lower electronic states, in the DFT code, 2 runs (96 atoms): 477 to 829 s each on 8 vCPUs (AMD EPYC, Intel Xeon).", "PBEsol stresses of the perfect crystal, for its lattice, in the DFT code (3 atoms): 6 s on 16 vCPUs (AMD EPYC).", "PBEsol single point, with a search for lower electronic states, in the DFT code, 2 runs (96 atoms): 275 to 790 s each on 8 vCPUs (AMD EPYC, Intel Xeon).", "RPBE stresses of the perfect crystal, for its lattice, in the DFT code (3 atoms): 6 s on 16 vCPUs (AMD EPYC).", "RPBE single point, with a search for lower electronic states, in the DFT code, 2 runs (96 atoms): 225 to 426 s each on 8 vCPUs (AMD EPYC, Intel Xeon).", "r²SCAN single point, with a search for lower electronic states, in the DFT code, 7 runs (189 atoms): 1,277 to 5,797 s each on 16 vCPUs (AMD EPYC, Intel Xeon).", "PBEsol single point, with a search for lower electronic states, in the DFT code, 3 runs (189 atoms): 29 to 63 s each on one H100.", "PBEsol single point, with a search for lower electronic states, in the DFT code, 2 runs (189 atoms): 30 to 63 s each on one H200.", "RPBE single point, with a search for lower electronic states, in the DFT code, 3 runs (189 atoms): 30 to 121 s each on one H100.", "RPBE single point, with a search for lower electronic states, in the DFT code, 2 runs (189 atoms): 41 to 115 s each on one H200.", "r²SCAN relaxation (189 atoms): 17 s on one H200.", "r²SCAN relaxation, 5 runs (189 atoms): 19 to 30 s each on one H100.", "r²SCAN single point, with a search for lower electronic states, in the DFT code (189 atoms): 285 s on one H200.", "r²SCAN single point, with a search for lower electronic states, in the DFT code, 2 runs (189 atoms): 135 to 277 s each on one H100."]}